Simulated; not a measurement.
{"formula": "Y6HfS8", "space_group": "Fm-3m", "property": "plasma frequency and Fermi velocity", "method": {"name": "r²SCAN", "program": "The DFT code and BoltzTraP2 26.3.1", "known_error": "In our tests on 28 metals, its plasma frequencies missed the measured ones by 13% in the median and were mostly too high, most of all in the magnets Fe and FeSn, at 1.7 and 2.6 times the measured."}, "notes": ["BoltzTraP2 interpolated the bands from 1059 irreducible k-points. The sums over the Fermi surface are at 300 K, without spin–orbit coupling. The plasma frequency is Drude's, unscreened. All electrons are taken to have one mean free path λ, which isn't calculated. Correlations that make electrons heavier are left out."], "values": {"plasma_frequency_eV": 4.12, "rms_fermi_velocity_1e5_m_per_s": 5.51, "resistivity_times_mean_free_path_1e-16_ohm_m2": 17.8}, "structure": {"cell": {"a": 10.953}, "sites": [["Y", "24d", 0, 0.25, 0.25], ["Hf", "4a", 0, 0, 0], ["S", "8c", 0.25, 0.25, 0.25], ["S", "24e", 0.2416, 0, 0]], "relaxed_in": "r²SCAN", "starting_structure": "a calculated one from the Alexandria database"}, "ground_state": {"method": "r²SCAN", "program": "dft", "energy_above_hull_meV_per_atom": 50, "magnetic_order": "none"}, "notes_on_the_results": {"notes": ["On their own k-mesh, these sums have 0.47 states per eV and atom at the Fermi level."]}, "run_times": {"this_property": ["r²SCAN single point with band energies, 2 runs (15 atoms, 5×5×5 k-mesh): 15 s (bands at 16 k-points) and 19 s (bands at 35 k-points) on 4 vCPUs.", "r²SCAN single point with band energies, 9 runs (15 atoms, 5×5×5 k-mesh): from 10 s (bands at 72 k-points) to 45 s (bands at 1,059 k-points) on 16 vCPUs (AMD EPYC), summing to 3.5 min.", "BoltzTraP2, band interpolation and Boltzmann transport, 6 runs (15 atoms, 6 bands): from 5 s (16 irreducible k-points) to 20 s (1,059 irreducible k-points) on 4 vCPUs (Intel Xeon), summing to 53 s.", "Together these used 61 vCPU-minutes."]}}